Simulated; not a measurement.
{"material": "amorphous Al₇₃Ba₂₀Hf₇ oxide", "family": "amorphous high-κ oxides", "design": {"base": "Al", "second": "Ba", "second_percent": 20, "third": "Hf", "third_percent": 7, "fourth": null, "fourth_percent": 0, "nitrogen": 0}, "nominal_atomic_percent": {"Al": 29.98, "Ba": 8.21, "Hf": 2.87, "O": 58.93}, "method": "The learned potential PET-MAD-S 1.6 cooled 6 melts of about 100 atoms (starting temperature 3400 to 4100 K) at 75 to 89 K/ps, with its pressure corrected to DFT's, to 45% of their starting temperature, and then to 300 K in a few ps. r²SCAN+rVV10 then relaxed each glass's atoms and volume at 0 K. Springs kept the hot anions from pairing. So fast a quench leaves more disorder than a real glass has, and the composition may really crystallise or unmix. VASP then calculated the cells in r²SCAN+rVV10 at one k-point, without spin. A cell counts as relaxed if no force is over 0.15 eV/Å. A learned potential proposes how the ions follow a strain or a field, and directions in which it slides are pinned. That can leave one cell's modulus a fifth too high. The moduli are Voigt's averages, an upper bound. Neighbours are counted within 1.32 times the cation's usual distance to its three nearest anions, and their means are over the cations. The mean bond length averages each kind of bond's median. The formation energy is from the elements' crystals and molecules, whose runs had their own cutoff and k-meshes, with no correction. The electrons' responses are plain r²SCAN's. The spectrum is of independent electrons on a finer mesh, with the empty bands raised by HSE06's shift. Tauc's line is fitted where α is 30,000 to 200,000 per cm, and no gap is given where it ends well below the cells' lowest transitions. The index is at 633 nm, from ε∞ in a finite field, with that spectrum's dispersion.", "check_against_measurements": {"summary": "Against measurements on dense films and bulk glasses of oxides and oxynitrides, this method's mean error, and its root-mean-square error in a change, were: density 1% low and 5% (45 cases); Young's modulus 18% low and 21% (29 cases); index 1% high and 3% (34 cases); dielectric constant κ 3% low and 37% (76 cases); Tauc gap 13% low and 23% (31 cases, and 1 with no value). Over amorphous materials of all sorts, they were 1% high and 2% for 50 bond lengths, and 1% high and 13% for 53 coordination numbers. No formation energy or thermal conductivity was compared.", "properties": {"density": {"bar": "met", "least_change_taken_as_resolved": "12%"}, "Young's modulus": {"bar": "missed, with an error in a change of 21% (23% among films), against a bar of 11% and 64% for predicting no change", "least_change_taken_as_resolved": "26%"}, "refractive index": {"bar": "missed, with an error in a change of 4.1% among films, against a bar of 3.5% and 19% for predicting no change", "least_change_taken_as_resolved": "7%"}, "dielectric constant κ": {"bar": "missed, with an error in a change of 37% (45% among films), against a bar of 15% and 90% for predicting no change", "least_change_taken_as_resolved": "57%"}, "Tauc gap": {"bar": "missed, with an error in a change of 23%, against a bar of 9% and 39% for predicting no change", "least_change_taken_as_resolved": "26%"}, "mean bond length": {"bar": "missed, with an error in a change of 2.7% among films, against a bar of 2% and 22% for predicting no change", "least_change_taken_as_resolved": "4%"}, "mean coordination number": {"bar": "missed, with an error in a change of 13% (15% among films), against a bar of 10% and 69% for predicting no change", "least_change_taken_as_resolved": "17%"}}}, "density_g_per_cm3": {"mean": 4.103, "standard_error": 0.052, "cells": 6}, "youngs_modulus_gpa": {"mean": 101.732, "standard_error": 3.194, "cells": 6}, "refractive_index": {"mean": 1.712, "standard_error": 0.008, "cells": 4}, "static_dielectric_constant": {"mean": 9.986, "standard_error": 0.274, "cells": 4}, "tauc_gap_ev": {"mean": 5.722, "standard_error": 0.062, "cells": 4}, "mean_coordination": {"mean": 5.02, "standard_error": 0.042, "cells": 6}, "mean_bond_length_angstrom": {"mean": 2.118, "standard_error": 0.007, "cells": 6}, "formation_energy_ev_per_atom": {"mean": -3.295, "standard_error": 0.007, "cells": 6}, "reuss_lower_bound_on_youngs_modulus_gpa": 95.811, "neighbours": {"Al": {"O": {"number": 4.178, "median_distance_angstrom": 1.774}}, "Ba": {"O": {"number": 7.776, "median_distance_angstrom": 2.804}}, "Hf": {"O": {"number": 5.944, "median_distance_angstrom": 2.096}}, "O": {"Al": {"number": 2.118, "median_distance_angstrom": 1.774}, "Ba": {"number": 1.073, "median_distance_angstrom": 2.804}, "Hf": {"number": 0.301, "median_distance_angstrom": 2.096}}}, "spectrum": {"note": "Near and below the gap it includes the defect states that so fast a quench leaves.", "photon_energy_ev": [4.7, 5.2, 5.7, 6.2, 6.7, 7.2, 7.7, 8.2, 8.7], "epsilon_2": [0.0, 0.007, 0.044, 0.15, 0.364, 0.777, 1.309, 1.862, 2.245]}, "notes_on_the_results": {"remarks": ["HSE06's highest filled and lowest empty levels at Γ, which may be a defect's, lie 5.12, 4.99, 5.26, 4.97 eV apart in the cells. It puts the six levels on each side of the gap 1.11 eV further apart, on average, than r²SCAN does.", "Tauc's line is fitted to the cells' mean r²SCAN spectrum of independent electrons, raised by that much, where α is 30,000 to 200,000 cm⁻¹. α first reaches 10,000 cm⁻¹ at 5.85 eV and 100,000 cm⁻¹ at 7.05 eV.", "The cells' own indices are 1.703, 1.697, 1.732, 1.715, and those cells' mean density is 4.159 g/cm³."]}, "run_times": ["melt and quench on the learned potential PET-MAD-S 1.6 (with VASP's single points, to correct its pressure), 6 runs (100 to 102 atoms): 6,837 to 7,922 s each on 4 vCPUs (AMD EPYC, Intel Xeon).", "r²SCAN+rVV10 relaxation in VASP, 6 runs (100 to 102 atoms): 309 to 958 s each on 16 vCPUs (AMD EPYC).", "r²SCAN response to a field in VASP, 4 runs (100 to 102 atoms): 736 to 2,113 s each on 16 vCPUs (AMD EPYC, Intel Xeon).", "r²SCAN+rVV10 force constants in VASP, 4 runs (100 to 102 atoms): 424 to 762 s each on 16 vCPUs (AMD EPYC, Intel Xeon).", "r²SCAN+rVV10 elastic constants in VASP, 6 runs (100 to 102 atoms): 725 to 1,490 s each on 16 vCPUs (AMD EPYC, Intel Xeon).", "HSE06 levels in VASP, 4 runs (100 to 102 atoms): 138 to 353 s each on 16 vCPUs (AMD EPYC, Intel Xeon).", "r²SCAN optical spectrum in VASP, 4 runs (100 to 102 atoms): 887 to 1,850 s each on 16 vCPUs (AMD EPYC)."]}